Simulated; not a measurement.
{"material": "amorphous Ti₀.₈Y₀.₂O₁.₆₃N₀.₁₈ on 4H-SiC", "family": "amorphous insulators on GaN and silicon carbide", "design": {"channel": "4H-SiC", "host": "Ti", "guest": "Y", "share": 0.2, "nitrogen": 0.1}, "what": "one cell of amorphous Ti₀.₈Y₀.₂O₁.₆₃N₀.₁₈", "formula": "Ti30Y7N7O60", "method": "Quenched from the melt with the learned potential PET-MAD, which also gave the vibrations, and relaxed with its cell in r²SCAN (our DFT code). The gap with vibrations is from one snapshot, so its difference from the gap at rest is noisy. A gap is at Γ. It passes over one filled level for every 20 anions, and up to as many empty ones that are spread over fewer than ten atoms. The optical permittivity is from r²SCAN in VASP.", "check_against_measurements": {"summary": "Barriers for holes were compared with 18 photoemission values from three groups, mostly of simple oxides on GaN. A change of insulator within one group's values was 0.63 eV off, against 1.03 eV for predicting no change, but among the metal oxides alone it was hardly better than predicting no change. Barriers for electrons failed the same check (1.6 eV off, no better than no change), and oxynitrides, the interface's own dipole and the other properties are unchecked.", "properties": {"barrier for holes": {"bar": "missed, with an error in a change of 0.63 eV, where 0.5 was allowed and predicting no change gives 1.03", "least_change_taken_as_resolved": "0.65 eV"}}, "failed": {"barrier for electrons": "an error in a change of 1.63 eV, against a bar of 0.50 and 1.60 for predicting no change"}}, "known_limit": "Against 12 measured cases on GaN and SiC, ten of this method's conduction edges were within about 0.8 eV, as often high as low. MgO's was about 3 eV too low, and that of an oxide of Al and Ti 1.5 eV too high. So a change in the barrier for electrons between insulators was no better than predicting none.", "caveats": ["By our own rule, a cell is partly crystallised if its cations' strongest Bragg peak is over half a perfect crystal's. Glassy ones have 0.15 to 0.4 of it, and some lie between.", "The hybrid's gaps of these glasses can miss those of real films by about 2 eV either way. Silica's is 9.9 eV against a measured 8.9 (Afanas'ev and Stesmans, 2000), and MgO's barriers on GaN are 2.3 eV for holes and 0.1 for electrons, against a measured 1.2 and 2.8 (Supardan and colleagues, 2019)."], "quench_ps": 14.1, "partly_crystallised": false, "gap_ev": {"r2scan": 2.921, "hse06": 3.922, "dielectric_dependent_pbe0": 4.196, "dielectric_dependent_pbe0_with_vibrations": 3.968}, "cations": {"Ti": {"anions_around": 5.233, "median_bond_angstrom": 1.921}, "Y": {"anions_around": 6.857, "median_bond_angstrom": 2.303}}, "largest_force_left_ev_angstrom": 0.047, "structure_from_learned_potential": {"lattice_angstrom": [[11.039, 0.0, 0.0], [0.0, 11.039, 0.0], [0.0, 0.0, 11.039]], "sites_fractional": [["Ti", 0.3736, 0.8886, 0.2437], ["Ti", 0.269, 0.8879, 0.0062], ["O", 0.7398, 0.0386, 0.2197], ["O", 0.72, 0.0526, 0.4713], ["O", 0.4772, 0.3523, 0.8348], ["O", 0.4009, 0.5749, 0.5376], ["N", 0.9606, 0.8612, 0.8122], ["Ti", 0.1379, 0.9291, 0.4685], ["O", 0.3171, 0.3477, 0.4023], ["Y", 0.7074, 0.4174, 0.6591], ["Ti", 0.8327, 0.2785, 0.9126], ["O", 0.9323, 0.3706, 0.008], ["Y", 0.6268, 0.8153, 0.7111], ["Y", 0.2994, 0.2624, 0.8118], ["Ti", 0.2015, 0.0951, 0.2646], ["Ti", 0.3011, 0.4305, 0.0451], ["O", 0.0077, 0.686, 0.1414], ["O", 0.1372, 0.8032, 0.9629], ["O", 0.8215, 0.6638, 0.9637], ["O", 0.4439, 0.1123, 0.4977], ["O", 0.8292, 0.6334, 0.387], ["Ti", 0.3685, 0.9554, 0.6944], ["Ti", 0.6903, 0.6018, 0.884], ["O", 0.5183, 0.9747, 0.7687], ["Ti", 0.4506, 0.3364, 0.2741], ["O", 0.7521, 0.4902, 0.205], ["O", 0.6545, 0.1882, 0.8779], ["Ti", 0.4523, 0.7118, 0.4674], ["O", 0.9846, 0.975, 0.5293], ["O", 0.7017, 0.9499, 0.9807], ["O", 0.6831, 0.6152, 0.7179], ["O", 0.3002, 0.1073, 0.6771], ["O", 0.8662, 0.8675, 0.299], ["O", 0.997, 0.7398, 0.6109], ["Ti", 0.121, 0.4849, 0.7984], ["O", 0.0972, 0.3833, 0.4948], ["Ti", 0.7556, 0.7724, 0.3883], ["Ti", 0.3709, 0.1663, 0.0743], ["O", 0.9134, 0.8834, 0.0617], ["O", 0.6773, 0.7736, 0.2065], ["N", 0.2534, 0.4647, 0.887], ["N", 0.4509, 0.3396, 0.0977], ["Ti", 0.2551, 0.6402, 0.2319], ["Ti", 0.8709, 0.3869, 0.1683], ["O", 0.0812, 0.78, 0.3848], ["O", 0.0396, 0.6153, 0.864], ["O", 0.313, 0.3396, 0.6244], ["Ti", 0.6699, 0.5251, 0.3472], ["O", 0.7231, 0.4217, 0.8612], ["O", 0.1719, 0.5619, 0.6504], ["O", 0.2073, 0.7965, 0.1805], ["O", 0.3465, 0.1857, 0.2527], ["O", 0.0982, 0.2305, 0.2643], ["Ti", 0.128, 0.3825, 0.3176], ["O", 0.2711, 0.9544, 0.3578], ["Ti", 0.981, 0.3226, 0.6157], ["Ti", 0.9725, 0.7268, 0.9798], ["O", 0.7213, 0.2996, 0.058], ["N", 0.5821, 0.2303, 0.3091], ["O", 0.3436, 0.6007, 0.0955], ["Ti", 0.6755, 0.1883, 0.1753], ["O", 0.4599, 0.8288, 0.591], ["N", 0.7787, 0.9881, 0.7276], ["Ti", 0.763, 0.8965, 0.1357], ["O", 0.5785, 0.5258, 0.996], ["O", 0.5484, 0.1086, 0.0847], ["O", 0.0912, 0.3238, 0.7459], ["O", 0.2989, 0.8885, 0.8273], ["O", 0.0577, 0.9929, 0.2763], ["Ti", 0.5718, 0.0824, 0.4004], ["Y", 0.0086, 0.5903, 0.4811], ["Ti", 0.7668, 0.1392, 0.6267], ["Y", 0.1374, 0.7662, 0.7561], ["O", 0.6882, 0.4267, 0.4624], ["O", 0.5935, 0.7363, 0.9011], ["O", 0.5137, 0.4932, 0.2862], ["O", 0.8499, 0.2663, 0.7342], ["N", 0.3876, 0.7262, 0.3075], ["O", 0.2481, 0.2632, 0.014], ["O", 0.9824, 0.4494, 0.2862], ["O", 0.7664, 0.8151, 0.5511], ["O", 0.1958, 0.56, 0.3871], ["Ti", 0.9035, 0.8758, 0.6415], ["Ti", 0.3074, 0.1979, 0.5226], ["Ti", 0.5767, 0.3632, 0.9554], ["Y", 0.5267, 0.6809, 0.1003], ["O", 0.5125, 0.9532, 0.3133], ["O", 0.2214, 0.881, 0.5981], ["O", 0.6404, 0.2285, 0.6234], ["O", 0.2085, 0.4559, 0.1856], ["N", 0.2611, 0.0209, 0.116], ["O", 0.8996, 0.1271, 0.93], ["Ti", 0.2707, 0.4732, 0.5312], ["Ti", 0.0297, 0.8239, 0.2342], ["O", 0.4187, 0.8471, 0.0751], ["O", 0.4032, 0.1128, 0.915], ["Ti", 0.5713, 0.0611, 0.9166], ["O", 0.8983, 0.2073, 0.5231], ["Ti", 0.8546, 0.9749, 0.8831], ["Y", 0.8968, 0.0887, 0.3593], ["O", 0.1768, 0.1179, 0.4625], ["O", 0.6074, 0.6809, 0.4243], ["O", 0.9053, 0.4659, 0.6119], ["O", 0.8375, 0.2437, 0.2439]]}, "structure_after_r2scan": {"lattice_angstrom": [[11.345, -0.165, -0.036], [-0.165, 11.05, -0.041], [-0.036, -0.041, 10.791]], "sites_fractional": [["Ti", 0.4054, 0.8977, 0.2734], ["Ti", 0.26, 0.8819, 0.0217], ["O", 0.7549, 0.0434, 0.2055], ["O", 0.7404, 0.0515, 0.465], ["O", 0.4671, 0.3547, 0.8469], ["O", 0.4021, 0.5616, 0.5449], ["N", 0.959, 0.8645, 0.8072], ["Ti", 0.1414, 0.932, 0.4661], ["O", 0.3064, 0.3436, 0.3988], ["Y", 0.7136, 0.4122, 0.6531], ["Ti", 0.821, 0.2783, 0.9119], ["O", 0.9205, 0.3726, 0.0076], ["Y", 0.6281, 0.8185, 0.7093], ["Y", 0.2937, 0.2609, 0.8147], ["Ti", 0.2005, 0.0886, 0.2485], ["Ti", 0.3072, 0.4344, 0.048], ["O", 0.9855, 0.6902, 0.1332], ["O", 0.1246, 0.8126, 0.9611], ["O", 0.8142, 0.6724, 0.9407], ["O", 0.4352, 0.1265, 0.5026], ["O", 0.8304, 0.6382, 0.3839], ["Ti", 0.3659, 0.9517, 0.7017], ["Ti", 0.6836, 0.5987, 0.876], ["O", 0.5201, 0.9756, 0.7652], ["Ti", 0.4501, 0.3293, 0.2847], ["O", 0.7516, 0.4938, 0.2012], ["O", 0.6501, 0.1919, 0.872], ["Ti", 0.4612, 0.6991, 0.4764], ["O", 0.9905, 0.9659, 0.5243], ["O", 0.6982, 0.9507, 0.9723], ["O", 0.6751, 0.6088, 0.7078], ["O", 0.2971, 0.1007, 0.6838], ["O", 0.8677, 0.8678, 0.2914], ["O", 0.994, 0.7334, 0.6091], ["Ti", 0.1203, 0.4873, 0.8028], ["O", 0.0938, 0.3819, 0.4931], ["Ti", 0.7564, 0.7735, 0.3845], ["Ti", 0.3765, 0.1669, 0.0736], ["O", 0.9059, 0.8893, 0.0464], ["O", 0.6732, 0.7786, 0.2014], ["N", 0.251, 0.4707, 0.8911], ["N", 0.4535, 0.3378, 0.1079], ["Ti", 0.2648, 0.6414, 0.2381], ["Ti", 0.8672, 0.3909, 0.1721], ["O", 0.0806, 0.7741, 0.3832], ["O", 0.0377, 0.6168, 0.8619], ["O", 0.2994, 0.3366, 0.6268], ["Ti", 0.6708, 0.5253, 0.3451], ["O", 0.7155, 0.4229, 0.8609], ["O", 0.1719, 0.5633, 0.653], ["O", 0.2029, 0.7787, 0.1745], ["O", 0.3497, 0.1711, 0.2513], ["O", 0.1013, 0.2265, 0.2606], ["Ti", 0.1292, 0.3796, 0.313], ["O", 0.273, 0.9544, 0.3457], ["Ti", 0.983, 0.3239, 0.6164], ["Ti", 0.9648, 0.732, 0.9686], ["O", 0.7148, 0.2969, 0.0615], ["N", 0.5847, 0.231, 0.3195], ["O", 0.358, 0.6013, 0.1044], ["Ti", 0.6766, 0.1865, 0.1832], ["O", 0.4593, 0.8189, 0.597], ["N", 0.7818, 0.988, 0.7206], ["Ti", 0.7648, 0.8984, 0.128], ["O", 0.5784, 0.5298, 0.0012], ["O", 0.5494, 0.108, 0.0886], ["O", 0.0848, 0.3254, 0.7529], ["O", 0.304, 0.8787, 0.8364], ["O", 0.0619, 0.9852, 0.2744], ["Ti", 0.5858, 0.1129, 0.4416], ["Y", 0.0058, 0.5859, 0.4741], ["Ti", 0.7795, 0.131, 0.6209], ["Y", 0.1349, 0.7688, 0.7543], ["O", 0.705, 0.4253, 0.4564], ["O", 0.5869, 0.7346, 0.8917], ["O", 0.5137, 0.4826, 0.307], ["O", 0.8411, 0.27, 0.73], ["N", 0.3905, 0.7329, 0.324], ["O", 0.2584, 0.2674, 0.0169], ["O", 0.987, 0.4501, 0.2826], ["O", 0.7662, 0.8135, 0.5506], ["O", 0.1977, 0.5588, 0.3893], ["Ti", 0.9067, 0.8685, 0.6366], ["Ti", 0.2996, 0.1971, 0.5224], ["Ti", 0.573, 0.3669, 0.9632], ["Y", 0.5259, 0.7007, 0.0826], ["O", 0.5308, 0.9656, 0.3506], ["O", 0.2244, 0.88, 0.5975], ["O", 0.6438, 0.2099, 0.593], ["O", 0.2079, 0.4599, 0.1808], ["N", 0.2387, 0.0323, 0.0904], ["O", 0.8915, 0.132, 0.9284], ["Ti", 0.2658, 0.4745, 0.5339], ["Ti", 0.0272, 0.8177, 0.2348], ["O", 0.4173, 0.8656, 0.0979], ["O", 0.4082, 0.1163, 0.9123], ["Ti", 0.5689, 0.0639, 0.9155], ["O", 0.9148, 0.1962, 0.5276], ["Ti", 0.8541, 0.9769, 0.8815], ["Y", 0.907, 0.0869, 0.3511], ["O", 0.173, 0.109, 0.4634], ["O", 0.6122, 0.6782, 0.4233], ["O", 0.907, 0.4643, 0.61], ["O", 0.8341, 0.2499, 0.2534]]}, "run_times": ["r²SCAN and HSE06 on the channel's crystal in our DFT code (8 atoms): 8 s on 16 vCPUs (Intel Xeon).", "melt, quench and vibrations of the glass with PET-MAD, 6 runs (104 atoms): 1,960 to 2,512 s each on 4 vCPUs (AMD EPYC).", "r²SCAN relaxation of the glass in our DFT code, 6 runs (104 atoms): 264 to 847 s each on 16 vCPUs (Intel Xeon).", "levels of the glass in our DFT code, once with HSE06 and twice with dielectric-dependent PBE0, 6 runs (104 atoms): 392 to 1,032 s each on 16 vCPUs (Intel Xeon).", "melt and quench of the insulator on the channel with PET-MAD, 10 runs (278 atoms): 1,164 to 3,029 s each on 16 vCPUs (AMD EPYC).", "r²SCAN relaxation of the stack in our DFT code, 10 runs (374 atoms): 220 to 716 s each on 16 vCPUs (Intel Xeon)."]}